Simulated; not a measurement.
{"formula": "Na2NHSO3", "space_group": "Pccn", "property": "refractive index and optical absorption", "method": {"name": "r²SCAN by independent particles, moved to HSE06's gap, without excitons, local fields, phonons or spin–orbit coupling", "program": "dft", "known_error": "In our tests on 54 crystals with direct gaps over 1.2 eV, it missed the refractive index measured below the gap by 3% on average, while Abbe numbers were about a quarter too high, and absorption near the edge was often only half the measured."}, "notes": ["The remaining notes are on the crystal's structure and ground state.", "The gap in r²SCAN is typically 20 to 30% too narrow, by our tests."], "structure": {"cell": {"a": 8.1, "b": 16.697, "c": 5.8}, "sites": [["Na", "8e", 0.1088, 0.1686, 0.1347], ["Na", "8e", 0.1912, 0.5287, 0.3426], ["N", "8e", 0.0956, 0.6294, 0.0636], ["H", "8e", 0.18, 0.6713, 0.0144], ["S", "8e", 0.0317, 0.1184, 0.6376], ["O", "8e", 0.0372, 0.5723, 0.6636], ["O", "8e", 0.0943, 0.196, 0.7302], ["O", "8e", 0.1721, 0.073, 0.5385]], "relaxed_in": "r²SCAN", "starting_structure": "a calculated one from the Materials Project"}, "values": {"refractive_index_at_long_wavelengths": 1.54, "electronic_permittivity": 2.36, "refractive_index_at_589_nm": 1.55, "refractive_index_at_589_nm_by_polarisation": {"along a": 1.55, "along b": 1.54, "along c": 1.56}, "birefringence_at_long_wavelengths": 0.025, "birefringence_at_589_nm": 0.027, "abbe_number": 68, "onset_of_direct_absorption_at_1_per_μm_eV": 5.91, "onset_above_band_gap_eV": 0.35, "onset_of_direct_absorption_at_10_per_μm_eV": 8.35, "direct_absorption_at_589_nm_per_μm": 0, "efficiency_of_an_ideal_solar_cell_0.5_μm_thick_by_direct_absorption_percent": 0.0}, "ground_state": {"method": "r²SCAN", "program": "dft", "energy_above_hull_meV_per_atom": 90, "magnetic_order": "none"}, "notes_on_the_results": {"notes": ["Every transition is moved up by 1.01 eV, which makes the least direct gap 5.57 eV, as in HSE06. That is also its band gap.", "The transition across r²SCAN's least direct gap, at Γ, is forbidden or nearly so: its Kane energy 2|p|²/m is under 0.01 eV. The first transition at that point whose mean Kane energy is 1 eV or more lies 2.02 eV higher.", "Direct absorption that is under 1 per μm, but can still matter in a thick piece, begins at the least direct gap of 5.57 eV.", "Some polarisation reaches 1 per μm at 5.84 eV, and at 7.15 eV all of them do, a spread of 1.31 eV. By axis, it is first reached at 7.15 eV along a, 5.84 eV along b and 5.84 eV along c. In between, the strongest absorption falls back to 1.3 per μm, at 6.86 eV.", "Up to 13 eV, the mean ε₂, smoothed by 0.1 eV, has a peak of 3.1 at 10.4 eV.", "The onsets share the error of HSE06's gap. In our tests on crystals other than halides to which it gave 4 to 6 eV, HSE06 missed 14 measured band gaps by 0.4 eV on average, nearly always too narrow, and 28 edges of absorption by as much, either way."]}, "run_times": {"this_property": ["HSE06 single point with band energies (64 atoms, 8 k-points, bands at 4 k-points): 51 s on 32 vCPUs (Intel Xeon).", "r²SCAN single point with independent-particle optics (64 atoms, 24 k-points, 12-point k-mesh for the optics, 367 bands, k·p interpolation between the k-points): 51 s on 16 vCPUs (AMD EPYC).", "r²SCAN single point with independent-particle optics (64 atoms, 24 k-points, 1 k-point for the optics, 113 empty bands): 34 s on 16 vCPUs (AMD EPYC).", "Together these used 50 vCPU-minutes."]}}